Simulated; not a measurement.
{"formula": "ScZn", "space_group": "Pm-3m", "property": "orbital make-up of the electronic states", "method": {"name": "r²SCAN, with Löwdin's projections of the states", "program": "our DFT code", "known_error": "In our tests on 61 crystals, our DFT code and VASP agreed within 0.05 eV on a centre and 1 point on a share nine times in ten, but another choice of orbitals often changes a share by 10 to 60% of itself, and typically moves a centre by 0.1 eV, or by 0.3 for an early metal's d and 0.7 for a metal's p."}, "notes": ["Our DFT code projects the states on free atoms' orbitals, made orthogonal by Löwdin's method, and our own script averages over energy, so counts and shares are approximate.", "A shell's centre is the mean energy of the middle 80% of its filled states, over all its element's atoms, and its marks are the means around their 10% and 90% points. Its count includes its share of the bonds, so a formally empty shell has one too.", "In our tests against measurement (in arXiv:1505.05245 and arXiv:2007.11150), r²SCAN put the d states of Zn and Cd 1.6 to 3.2 eV too high.", "Energies are from the Fermi level, and states are counted down to −17 eV. A shell may have gaps between its marks, so its centre is a mean and needn't be a level. Weight in a distant band can pull a mark far out, and the centre too.", "Densities of states are of both spins, and are converged to about 5%, except beside narrow peaks and in dips. Those at the Fermi level are averaged over about 0.1 eV, so beside a steep edge they take in its tail.", "The rest of the states lies in shells that aren't named, such as most elements' outer s, or in no orbital, as between the atoms. Most metals' empty p shells aren't projected on, so their neighbours' counts and shares take in part of that weight.", "The d shell of Sc is wide enough to take in part of the neighbours' states, so its weight in the filled states and at the Fermi level can be too high."], "values": {"filled_shells": {"Sc 3d": {"electrons_per_atom": 2.1, "centre_eV": -1.58, "lower_mark_eV": -4.7, "upper_mark_eV": -0.2}, "Zn 3d": {"electrons_per_atom": 9.9, "centre_eV": -7.24, "lower_mark_eV": -7.4, "upper_mark_eV": -7.1}}, "states_at_the_fermi_level_per_eV_per_atom": 0.75, "mean_states_per_eV_per_atom_in_ranges_from_the_fermi_level": {"−1.5 to 0 eV": 0.67, "−0.3 to 0 eV": 0.68, "0 to 0.3 eV": 0.9, "0 to 1.5 eV": 0.82}, "shares_at_the_fermi_level_percent": {"Sc 3d": 79, "Zn 3d": 1, "the rest": 20}, "states_at_the_fermi_level_per_eV_per_atom_of_its_element": {"Sc 3d": 1.18, "Zn 3d": 0.02}}, "structure": {"cell": {"a": 3.33}, "sites": [["Sc", "1a", 0, 0, 0], ["Zn", "1b", 0.5, 0.5, 0.5]], "relaxed_in": "r²SCAN", "starting_structure": "a measured one from the Crystallography Open Database"}, "ground_state": {"method": "r²SCAN", "program": "our DFT code", "energy_above_hull_meV_per_atom": 0, "magnetic_order": "none"}, "notes_on_the_results": {"notes": ["Within 1.5 eV of the Fermi level the density of states, per eV and atom and averaged over about 0.1 eV, is highest (1.27) at +1.35 eV. Within 1.5 eV of the Fermi level it is lowest (0.23) at +0.75 eV."]}, "run_times": {"this_property": ["Our DFT code, r²SCAN single point with density of states (2 atoms, 11×11×11 k-mesh, 20×20×20 k-mesh for the density of states): 5 s on 4 vCPUs (Intel Xeon)."]}}